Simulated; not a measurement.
{"formula": "Y7Rh3", "space_group": "P6_3mc", "property": "dilute substitutional solute", "of": {"solute": "Al"}, "method": {"name": "r²SCAN supercell, relaxed in a fixed cell and corrected for its strain", "program": "dft", "known_error": "In pure non-magnetic metals, plain r²SCAN missed 22 measured heats of solution by 0.13 eV on average and up to 0.5, 32 changes of volume by 0.6 Å³ and up to 3.8, with transition metals' the worst, and 18 bindings with a vacancy by 0.07 eV and up to 0.2, and all three heats at saturation were 0.3 to 0.7 eV too high; no compound was checked; no magnet was checked in this functional."}, "notes": ["One atom of Al took the place of one of Y or Rh in a ferromagnetic supercell of 60 atoms that repeats every 9.8 Å, and the atoms were relaxed in the fixed cell. Each of four unlike sites was calculated.", "An element's sites are numbered in the order in which the structure lists them.", "The remaining notes are on the crystal's structure and ground state.", "A real form can lie above another if it is made at high pressure or temperature. DFT can also misrank two forms, as r²SCAN puts rutile above anatase, and hcp Co above bcc."], "caution": "The crystal's structure or ground state is in some doubt; see the notes after the results.", "values": {"replaces": "Y", "site": ["Y", "6c", 0.4582, 0.5418, 0.5208], "heat_of_solution_from_its_element_eV": -0.24, "chemical_potential_of_the_replaced_atom_for_that_heat_from_its_element_eV": -0.11, "heat_of_solution_at_saturation_eV": 0.78, "change_of_volume_Å3_per_solute_atom": -15.1}, "structure": {"cell": {"a": 9.823, "c": 6.229}, "sites": [["Y", "2b", "1/3", "2/3", 0], ["Y", "6c", 0.1246, 0.8754, 0.2037], ["Y", "6c", 0.4582, 0.5418, 0.5208], ["Rh", "6c", 0.1892, 0.8108, 0.7798]], "relaxed_in": "r²SCAN", "starting_structure": "a calculated one from the Materials Project"}, "ground_state": {"method": "r²SCAN", "program": "dft", "energy_above_hull_meV_per_atom": 6, "magnetic_order": "ferromagnetic"}, "notes_on_the_results": {"notes": ["Its heat of solution on Y3 is −0.24 eV, counted from fcc Al (space group Fm-3m), so dissolving it gives off heat. That is for the growth of the host that favours the solute most, with a chemical potential, counted from the element at 0 K, of −0.11 eV for Y, in equilibrium with solid Y₅Rh₂ (structure by analogy) and solid Y₅Rh₃ (structure by analogy). The heat would be −0.22 eV on Y1, −0.09 eV on Rh and 0.36 eV on Y2, in the growth that favours each. At saturation the heat on Y3 is 0.78 eV, with chemical potentials, counted from the elements at 0 K, of −1.01 eV for Al and −0.11 eV for Y, in equilibrium with solid Y₅Rh₂ (structure by analogy), solid Y₅Rh₃ (structure by analogy) and solid Y₅Rh₃Al₂ (structure by analogy). That heat depends on how stable solid Y₅Rh₂, solid Y₅Rh₃ and solid Y₅Rh₃Al₂ really are, for which only a predicted structure was used. The higher the heat at saturation, the less dissolves.", "With the Al on Y3, relaxing moves the nearest atoms: 2 Rh by 0.30 Å inwards. The Al ends 0.28 Å off the site, and as nearest neighbours has 2 Rh at 2.59 Å. By the cell's stress and the host's bulk modulus, each atom of Al would shrink the crystal by 15.1 Å³, or 58% of a mean atom's volume. For the fixed cell's strain, 0.02 eV has been taken off its energy there. The Al has next to no moment. It changes the crystal's net moment by +0.17 μB.", "On Y1 the Al would change the volume by −21.3 Å³, ends 0.68 Å off the site, and has 3 Rh at 2.59 Å. On Rh it would change the volume by +9.1 Å³, and has 8 Y at 2.97 to 3.43 Å. On Y2 it would change the volume by −14.6 Å³, and has 3 Rh at 2.65 Å.", "No site between the atoms was calculated. Each cell was relaxed again after the Al had been pushed 0.3 Å off its place, so that no symmetry could hold it. That gained no more than 0.02 eV. A lower form may still have been missed. Zero-point motion and the entropy of vibrations are left out.", "The remaining notes are on the crystal's structure and ground state.", "The crystal lies 6 meV per atom above another structure of this formula, one built by analogy with a form of Pr₇Ru₃, in space group Pnma.", "DFT often gives a metal weak moments that the real one lacks, so this one's may not be real."]}, "run_times": {"this_property": ["Choice of a supercell: 3 s on 16 vCPUs (AMD EPYC).", "r²SCAN single point, 7 runs (spin-polarised): from 92 s (20 atoms, 324 k-points) to 16 min (60 atoms, 108 k-points) on 16 vCPUs (AMD EPYC), summing to 53 min.", "r²SCAN relaxation in a fixed cell, 12 runs (60 atoms, 18 k-points, spin-polarised): from 3.1 min (4 steps) to 9.5 min (9 steps) on 16 vCPUs (AMD EPYC), summing to 83 min.", "Together these used 36 vCPU-hours.", "Its runs, timed or not, include those on the perfect crystal, but not any shared ones behind its elements' energies and its competing phases."]}}